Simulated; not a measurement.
{"formula": "YCo2Cu", "space_group": "R3m", "property": "orbital make-up of the electronic states", "method": {"name": "r²SCAN, with Löwdin's projections of the states", "program": "our DFT code", "known_error": "In our tests on 61 crystals, our DFT code and VASP agreed within 0.05 eV on a centre and 1 point on a share nine times in ten, but another choice of orbitals often changes a share by 10 to 60% of itself, and typically moves a centre by 0.1 eV, or by 0.3 for an early metal's d and 0.7 for a metal's p."}, "notes": ["Our DFT code projects the states on free atoms' orbitals, made orthogonal by Löwdin's method, and our own script averages over energy, so counts and shares are approximate.", "A shell's centre is the mean energy of the middle 80% of its filled states, over all its element's atoms, and its marks are the means around their 10% and 90% points. Its count includes its share of the bonds, so a formally empty shell has one too.", "Energies are from the Fermi level, and states are counted down to −12 eV, or −17 for Y 4d. A shell may have gaps between its marks, so its centre is a mean and needn't be a level. Weight in a distant band can pull a mark far out, and the centre too.", "Densities of states are of both spins, and are converged to about 5%, except beside narrow peaks and in dips. Those at the Fermi level are averaged over about 0.1 eV, so beside a steep edge they take in its tail.", "The rest of the states lies in shells that aren't named, such as most elements' outer s, or in no orbital, as between the atoms. Most metals' empty p shells aren't projected on, so their neighbours' counts and shares take in part of that weight.", "The d shell of Y is wide enough to take in part of the neighbours' states, so its weight in the filled states and at the Fermi level can be too high.", "The remaining notes are on the crystal's structure and ground state.", "r²SCAN puts the magnetic metals Cr, Fe and Co too low in energy beside many of their compounds, so one that has been made can seem unstable, most of all where that element is among its competing phases.", "r²SCAN can give a metal moments that are too large, or that the real one lacks, and can choose the wrong order."], "values": {"filled_shells": {"Y 4d": {"electrons_per_atom": 2.1, "centre_eV": -2.23, "lower_mark_eV": -4.8, "upper_mark_eV": -0.4}, "Co 3d": {"electrons_per_atom": 7.8, "centre_eV": -2.28, "lower_mark_eV": -4.2, "upper_mark_eV": -0.8}, "Cu 3d": {"electrons_per_atom": 9.7, "centre_eV": -3.26, "lower_mark_eV": -4.2, "upper_mark_eV": -1.8}}, "states_at_the_fermi_level_per_eV_per_atom": 0.49, "mean_states_per_eV_per_atom_in_ranges_from_the_fermi_level": {"−1.5 to 0 eV": 1.12, "−0.3 to 0 eV": 0.59, "0 to 0.3 eV": 0.37, "0 to 1.5 eV": 0.82}, "shares_at_the_fermi_level_percent": {"Co 3d": 43, "Y 4d": 26, "Cu 3d": 5, "the rest": 25}, "states_at_the_fermi_level_per_eV_per_atom_of_its_element": {"Y 4d": 0.51, "Co 3d": 0.42, "Cu 3d": 0.1}}, "structure": {"cell": {"a": 3.98, "c": 14.388}, "sites": [["Y", "3a", 0, 0, 0], ["Co", "3a", 0, 0, 0.1969], ["Co", "3a", 0, 0, 0.5192], ["Cu", "3a", 0, 0, 0.7988]], "relaxed_in": "r²SCAN", "starting_structure": "a calculated one from the Alexandria database"}, "ground_state": {"method": "r²SCAN", "program": "our DFT code", "energy_above_hull_meV_per_atom": 82, "magnetic_order": "ferromagnetic"}, "notes_on_the_results": {"notes": ["Within 1.5 eV of the Fermi level the density of states, per eV and atom and averaged over about 0.1 eV, is highest (1.90) at the lower end of that range. Within 1.5 eV of the Fermi level it is lowest (0.30) at +0.30 eV."]}, "run_times": {"this_property": ["Our DFT code, r²SCAN single point with density of states (4 atoms, 11×11×11 k-mesh, 20×20×20 k-mesh for the density of states, spin-polarised): 48 s on 16 vCPUs (AMD EPYC)."]}}